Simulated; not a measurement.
{"formula": "MgGa5", "space_group": "C2/m", "property": "relaxed structure and formation energy", "method": {"name": "r²SCAN", "program": "dft", "known_error": "On alloys and other crystals with few anions or none in our tests, it missed measured formation enthalpies by 0.05 eV per atom and volumes by 1.5% on average. Its competing phases and elements may have used any of our builds. Put on one zero, their energies agreed within 0.13 meV per atom in nine of ten, but about one magnetic run in fifty ended in another state."}, "notes": ["The hull is built from a list of measured and predicted phases of these elements, in the same method. Most of those were relaxed by a learned potential and then loosely by DFT, which in a few left the potential's cell as it was.", "The states at the Fermi level are averaged over about 0.1 eV.", "A label such as Ga1 counts that element's sites, in the structure's order.", "The formation energy is relative to hcp Mg and α-Ga."], "values": {"formation_energy_eV_per_atom": 0.022, "energy_above_hull_meV_per_atom": 102, "cohesive_energy_eV_per_atom": 2.63, "band_gap_eV": 0.0, "states_at_fermi_level_per_eV_per_atom": 0.33, "unenhanced_sommerfeld_coefficient_mJ_per_K2_per_mol_of_atoms": 0.78, "density_g_per_cm3": 5.68, "volume_Å3_per_atom": 18.16, "magnetic_order": "none", "dimensions_of_bonding": 3, "is_polar": false, "nearest_neighbours_Å": {"Ga–Ga": 2.65, "Mg–Ga": 2.85}, "neighbours": {"Mg": "12 Ga at 2.85 to 3.27 Å [distorted cuboctahedron]", "Ga1": "8 Ga (4 at 2.84 and 4 at 2.94 Å) and 2 Mg at 2.85 Å", "Ga2": "7 Ga at 2.65 to 3.05 Å and 3 Mg (2 at 2.92 and 1 at 3.27 Å)", "Ga3": "7 Ga at 2.71 to 3.05 Å and 2 Mg at 2.94 Å"}, "lowest_mixture_of_other_formulas": [{"formula": "Mg2Ga5", "space_group": "I4/mmm", "share_of_atoms": 0.583, "formation_energy_eV_per_atom": -0.137, "structure_is_from": "the Materials Project"}, {"formula": "Ga", "share_of_atoms": 0.417}], "energy_above_that_mixture_meV_per_atom": 102}, "structure": {"cell": {"a": 10.449, "b": 4.053, "c": 5.69, "beta": 115.25}, "sites": [["Mg", "2a", 0, 0, 0], ["Ga", "2c", 0, 0, 0.5], ["Ga", "4i", 0.3349, 0, 0.1172], ["Ga", "4i", 0.3429, 0, 0.6089]], "relaxed_in": "r²SCAN", "before_relaxation": {"source": "a calculated one from the Alexandria database", "space_group": "C2/m", "cell": {"a": 9.494, "b": 4.079, "c": 6.084, "beta": 106.48}, "sites": [["Mg", "2a", 0, 0, 0], ["Ga", "2c", 0, 0, 0.5], ["Ga", "4i", 0.3275, 0, 0.1734], ["Ga", "4i", 0.3376, 0, 0.6668]]}}, "notes_on_the_results": {"notes": ["DFT reaches this structure both by itself and after a learned potential has taken the relaxation's first steps. No distortion of lower symmetry was looked for, except any that an order of spins or orbitals brings, so the crystal may be unstable against one.", "Another structure of this formula, one from Alexandria in space group C2/m too but with its atoms arranged differently, lies 8 meV per atom above the crystal.", "No moments survive from a start with parallel spins."]}, "run_times": {"relaxation_and_ground_state": ["The learned potential PET-MAD, first guess at the structure, which DFT may not use (6 atoms): 16 s on 4 vCPUs (AMD EPYC).", "r²SCAN single point, 5 runs (6 atoms): from 6 s (315 k-points, light settings) to 12 s (864 k-points) on 4 vCPUs (AMD EPYC), summing to 45 s.", "r²SCAN relaxation, 5 runs (6 atoms): from 12 s (384 k-points, 9 steps) to 35 s (972 k-points, 5 steps) on 16 vCPUs, summing to 1.7 min.", "r²SCAN relaxation, 5 runs (6 atoms): from 14 s (135 k-points, 9 steps) to 25 s (162 k-points, 16 steps) on 4 vCPUs (AMD EPYC), summing to 86 s.", "r²SCAN single point with band energies (6 atoms, 420 k-points, bands at 554 k-points): 10 s on 16 vCPUs (AMD EPYC).", "Together these used 40 vCPU-minutes."]}}